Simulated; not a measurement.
{"formula": "Ba4ZrTi3O12", "space_group": "I4mm", "property": "Pockels effect", "method": {"name": "r²SCAN perturbation theory for χ⁽²⁾, the Raman tensors, the Born charges and the vibrations at Γ, in a clamped cell at 0 K and at low optical frequency", "program": "The DFT code, with our own scripts for combining those by Veithen, Gonze and Ghosez's formula", "known_error": "In our tests of χ⁽²⁾, from which the electrons' part follows, on 17 crystals with gaps over 1.5 eV in r²SCAN, a main entry was typically 15% from the one measured with infrared light and at worst 3 times it, in NaNO₂, and small entries were far rougher."}, "notes": ["The electrons' response keeps r²SCAN's own gap, which is about 2.5 eV on its k-mesh, though a mesh can miss the band edges. The electrons' part of r doesn't rest on the vibrations, and is given for its own best directions.", "The remaining notes are on the crystal's structure and ground state.", "The gap in r²SCAN is typically 20 to 30% too narrow, by our tests."], "values": {"largest_r_pm_per_V": null, "largest_n3r_pm_per_V": null, "largest_n3r_over_the_permittivity_along_the_field_pm_per_V": null, "largest_electrons_part_pm_per_V": 1.19, "refractive_indices_for_light_polarised": {"across c": 2.325, "along c": 2.241}}, "structure": {"cell": {"a": 8.073, "c": 8.209}, "sites": [["Ba", "8c", 0.2493, 0.2493, 0], ["Zr", "2a", 0, 0, 0.2525], ["Ti", "2a", 0, 0, 0.7505], ["Ti", "4b", 0, 0.5, 0.2376], ["O", "2a", 0, 0, -0.0004], ["O", "2a", 0, 0, 0.5147], ["O", "4b", 0, 0.5, 0.0163], ["O", "8d", 0.2496, 0, 0.7561], ["O", "8d", 0.2585, 0, 0.2594]], "relaxed_in": "r²SCAN", "starting_structure": "an ordered model of a disordered alloy, made by putting other elements into a structure from the Materials Project or the Crystallography Open Database and relaxing it with the learned potential PET-OMat"}, "ground_state": {"method": "r²SCAN", "program": "dft", "energy_above_hull_meV_per_atom": 7, "magnetic_order": "none"}, "notes_on_the_results": {"notes": ["No r is given. A vibration at Γ is imaginary, at 235i cm⁻¹, so in r²SCAN the crystal would distort, unless zero-point motion or heat holds it. The ions' response is given only at a minimum. That vibration's kinetic energy is 58% Ti and 42% O. Moving the atoms along the vibration at 235i cm⁻¹ would lower the space group to Cm, or further, depending on how its components are combined."]}, "run_times": {"this_property": ["r²SCAN DFPT Raman tensors and χ⁽²⁾ with their ground state (20 atoms, 4×4×4 k-mesh, 4×4×4 k-mesh for the density and further k-points of its own for the field's response): 1.7 min on 16 vCPUs (AMD EPYC).", "r²SCAN DFPT Γ-point phonons, permittivity and Born charges with their ground state (20 atoms, 4×4×4 k-mesh, 4×4×4 k-mesh for the density and further k-points of its own for the field's response): 51 s on 16 vCPUs (AMD EPYC).", "Together these used 41 vCPU-minutes."]}}